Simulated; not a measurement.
{"formula": "Ba4Hf3O10", "space_group": "I4/mmm", "property": "point defect", "of": {"defect": "N on O's site", "site": ["O", "4c", 0, 0.5, 0]}, "method": {"name": "r²SCAN supercell at one k-point, searched from several starting structures in PBEsol, relaxed in VASP, given its energies by single points in our DFT code, corrected for its size, and set against HSE06's band edges", "program": "VASP 6.6.1 for the supercells' structures, with our DFT code for their energies, our DFT code for the band edges and the permittivity, and pydefect 0.10.1 for the correction", "known_error": "Twenty-four acceptors' levels were 0.26 eV from measured ones on average, and mostly too deep; formation energies were 0.5 eV off for Schottky and Frenkel pairs, nearly all in halides, and a like calculation of neutral oxygen vacancies was 0.8 eV off. All those tests but the oxygen vacancies' had VASP's energies for the supercells, and not our DFT code's. The cells weren't relaxed again in our DFT code, which would usually change the energies only slightly. A capture's relaxation and emission peak are more sensitive to that."}, "notes": ["Each charge's spin was chosen in PBEsol, at a k-point that splits degenerate levels, so a higher one may be the true one. Only the nearest neighbours are listed, so longer bonds may be left out. HSE06 often makes so wide a gap too narrow, by a few tenths of an eV or, in the widest, by over 2 eV, so levels may lie further from one edge or both than is given, and one just inside the true gap may be missed. The edges' error also passes into the formation energies of charged states, and of those with a shallow or localised carrier.", "The remaining notes are on the crystal's structure and ground state.", "The gap in r²SCAN is typically 20 to 30% too narrow, by our tests."], "values": {"host_band_gap_eV": 5.19, "stable_charges": null, "transition_levels": [{"charges": "+1/0", "above_valence_band_eV": null, "below_conduction_band_eV": null}, {"charges": "0/-1", "above_valence_band_eV": null, "below_conduction_band_eV": null}], "formation_energy_with_fermi_level_at_valence_band_top_eV": {"+1": null, "0": 1.89, "-1": 3.95}, "formation_energy_with_fermi_level_in_mid_gap_eV": 1.35, "growth_for_these_energies": {"favours_the_defect": "most", "chemical_potentials_from_elements_at_0_K_eV": {"N": -1.03, "O": -4.68}, "in_equilibrium_with": ["N₂ gas at 1000 K and 1 bar", "solid Ba₃Hf₂O₇ from the Materials Project", "solid BaHfN₂ from the Materials Project"]}, "unpaired_electrons": {"+1": null, "0": 1, "-1": 0}, "capture_of_a_carrier": {"charge_before": 0, "captures": "electron", "zero_phonon_line_eV": 3.13, "relaxation_energy_eV": null, "mean_phonon_energy_meV": null, "huang_rhys_factor": null, "classical_barrier_to_nonradiative_capture_eV": null, "emission_peak_if_radiative_eV": null, "emission_width_at_300_K_eV": null}}, "structure": {"cell": {"a": 4.175, "c": 30.163}, "sites": [["Ba", "4e", 0, 0, 0.2963], ["Ba", "4e", 0, 0, 0.4312], ["Hf", "2a", 0, 0, 0], ["Hf", "4e", 0, 0, 0.1394], ["O", "4c", 0, 0.5, 0], ["O", "4e", 0, 0, 0.0693], ["O", "4e", 0, 0, 0.2082], ["O", "8g", 0, 0.5, 0.1386]], "relaxed_in": "r²SCAN", "starting_structure": "a calculated one from the Alexandria database"}, "ground_state": {"method": "r²SCAN", "program": "our DFT code", "energy_above_hull_meV_per_atom": 0, "magnetic_order": "none"}, "notes_on_the_results": {"notes": ["Charges from +1 to −1 were calculated, in a supercell of 85 atoms whose images lie 9.3 Å apart. There, at one mean-value k-point, away from Γ, VASP relaxed nine defect structures with PBEsol, and then, with r²SCAN, the best at each charge that the defect held. A relaxation stops, often at its first step in the second functional, once it is predicted to gain under 4 meV more in the first or 8 meV in the second, and that gain is counted. One that runs out of steps may have up to 50 meV left. The size correction (after Kumagai and Oba) uses a static permittivity of 24 to 35 by axis. Of three sites it is on the one that is lowest at a charge of −1, by 0.04 and 0.15 eV in PBEsol. Its other charges were started only there, and on another site its levels may differ. Of the four sites that O has, only three were calculated.", "Aligned by the mean electrostatic potential, HSE06's valence-band top lies 0.72 eV below r²SCAN's, and its conduction-band bottom 0.34 eV above r²SCAN's, whose gap is 4.13 eV with the supercell's settings. These values leave out spin–orbit coupling, which narrows the ground state's gap by 0.04 eV. Unless it is said below, a deep level stays put while those edges move, so its depth changes by that edge's shift.", "The formation energies and levels are from single points in our DFT code with r²SCAN, at the same k-point, on the structures that VASP relaxed: the perfect cell's and the defect's at charges of +1, 0 and −1. The elements' energies are our DFT code's too, as the chemical potentials are. The structures, the spins, the orbitals that decide which states count and the relaxation that follows a capture are VASP's. So are r²SCAN's own gap and band edges above.", "At a charge of −1, it has 2 Hf at 2.04 Å and 4 Ba at 2.90 Å, where O had 2 Hf at 2.09 Å and 4 Ba at 2.94 Å. At a charge of 0, with one unpaired electron and 69% of the atoms' spin on one N, it has 2 Hf at 2.14 Å and 4 Ba at 2.96 Å, where O had 2 Hf at 2.09 Å and 4 Ba at 2.94 Å. At a charge of +1, with two unpaired electrons and 67% of the atoms' spin on one N, it has 2 Hf at 2.23 Å and 4 Ba at 3.00 Å, where O had 2 Hf at 2.09 Å and 4 Ba at 2.94 Å.", "At a charge of 0 the defect can capture an electron from the conduction-band bottom, which frees 3.13 eV. The energy that the atoms then give to phonons is too sensitive to the small forces that were left on the initial structure, so it isn't given, and nor is what follows from it. Any error in HSE06's gap passes into these energies.", "N₂ and O₂ are taken as no richer than at 1000 K and 1 bar, and all else is at 0 K. With the Fermi level less than 1.24 eV below the conduction-band bottom its energy is below zero, so it would form until it had pushed the Fermi level back.", "With two or more holes, this defect may have a lower structure than the search found, since the atoms around it can then bond or move in more ways than were tried. So the values that this is likeliest to change aren't given, and the others are for the structures that were found."]}, "run_times": {"this_property": ["Our DFT code, r²SCAN single point, 5 runs: from 12 s (17 atoms, 49 k-points) to 3.9 min (85 atoms, 1 k-point, spin-polarised) on 4 vCPUs, summing to 9.3 min.", "Our DFT code, HSE06 single point with band energies (17 atoms, 25 k-points, bands at 3 k-points): 51 s on 16 vCPUs (AMD EPYC).", "Our DFT code, r²SCAN single point with band energies (17 atoms, 81 k-points, bands at 4 k-points): 15 s on 4 vCPUs (AMD EPYC).", "Our DFT code, r²SCAN DFPT Γ-point phonons, permittivity and Born charges with their ground state (17 atoms, 49 k-points, further k-points of its own for the field's response): 48 s on 16 vCPUs (AMD EPYC).", "pydefect, finite-size charge corrections, 11 runs: 2 to 3 s each on 4 vCPUs (AMD EPYC), summing to 27 s.", "Its runs, timed or not, include those on the perfect crystal, and any on an element, but not those behind its hull of competing phases."]}}